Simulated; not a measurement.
{"formula": "BaSrO2", "space_group": "R-3m", "property": "orbital make-up of the electronic states", "method": {"name": "r²SCAN, with Löwdin's projections of the states", "program": "our DFT code", "known_error": "In our tests on 61 crystals, our DFT code and VASP agreed within 0.05 eV on a centre and 1 point on a share nine times in ten, but another choice of orbitals often changes a share by 10 to 60% of itself, and typically moves a centre by 0.1 eV, or by 0.3 for an early metal's d and 0.7 for a metal's p."}, "notes": ["Our DFT code projects the states on free atoms' orbitals, made orthogonal by Löwdin's method, and our own script averages over energy, so counts and shares are approximate.", "A shell's centre is the mean energy of the middle 80% of its filled states, over all its element's atoms, and its marks are the means around their 10% and 90% points. Its count includes its share of the bonds, so a formally empty shell has one too.", "What a shell has below the lowest energy that is counted, as in the 2s bands of N, O and F, is left out, so its count can be short.", "Energies are from the valence-band top, and states are counted down to −12 eV, or −17 for Ba 5p. A shell may have gaps between its marks, so its centre is a mean and needn't be a level. Weight in a distant band can pull a mark far out, and the centre too.", "The shares of the highest filled and the lowest empty state are means over any states that are degenerate with them. Those within 0.3 eV can differ, since a flatter band nearby can outweigh that state.", "The rest of the states lies in shells that aren't named, such as most elements' outer s, or in no orbital, as between the atoms. Most metals' empty p shells aren't projected on, so their neighbours' counts and shares take in part of that weight.", "The empty d shells of Ba and Sr are projected on for the shares, and not for the counts.", "The d shells of Ba and Sr are wide enough to take in part of the neighbours' states, so their weight in the filled states can be too high.", "These states are calculated without spin–orbit coupling, which would split Ba 5p.", "The remaining notes are on the crystal's structure and ground state.", "The gap in r²SCAN is typically 20 to 30% too narrow, by our tests."], "caution": "The crystal's structure or ground state is in some doubt; see the notes after the results.", "structure": {"cell": {"a": 3.775, "c": 18.621}, "sites": [["Ba", "3a", 0, 0, 0], ["Sr", "3b", 0, 0, 0.5], ["O", "6c", 0, 0, 0.2448]], "relaxed_in": "r²SCAN", "starting_structure": "a calculated one from the Materials Project"}, "values": {"filled_shells": {"Ba 5p": {"electrons_per_atom": 5.9, "centre_eV": -10.71, "lower_mark_eV": -11.3, "upper_mark_eV": -10.1}, "O 2p": {"electrons_per_atom": 5.4, "centre_eV": -0.69, "lower_mark_eV": -1.4, "upper_mark_eV": -0.2}}, "shares_within_0.3_eV_of_the_valence_band_top_percent": {"O 2p": 87, "Sr 4d": 4, "Ba 5d": 3, "the rest": 6}, "shares_within_0.3_eV_of_the_conduction_band_bottom_percent": {"Ba 5d": 64, "Sr 4d": 32, "O 2p": 3, "the rest": 1}, "shares_of_the_highest_filled_state_percent": {"O 2p": 94, "the rest": 6}, "shares_of_the_lowest_empty_state_percent": {"Ba 5d": 64, "Sr 4d": 34, "O 2p": 1}}, "ground_state": {"method": "r²SCAN", "program": "our DFT code", "energy_above_hull_meV_per_atom": 23, "magnetic_order": "none"}, "notes_on_the_results": {"notes": ["The highest energy at which Ba 5p holds most of the states is −10.21 eV, and the next band begins 8.35 eV above that.", "The remaining notes are on the crystal's structure and ground state.", "Learned potentials relaxed some other structures of this formula and put them higher, and DFT didn't calculate them, so one may still be lower."]}, "run_times": {"this_property": ["Our DFT code, r²SCAN single point with density of states, 2 runs (4 atoms, 8×8×8 k-mesh, 17×17×17 k-mesh for the density of states): 15 to 18 s each on 4 vCPUs (AMD EPYC).", "Of these, the runs added for the analysis of the shells (methods run: r²SCAN) used 60 vCPU-seconds.", "Of these, the runs added for the analysis of the band edges (methods run: r²SCAN) used 72 vCPU-seconds.", "A calculation may also rest on runs that weren't added for it."]}}